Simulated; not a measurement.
{"formula": "IrZn", "space_group": "C2/m", "property": "Mössbauer parameters", "of": {"nucleus": "193Ir"}, "method": {"name": "r²SCAN", "program": "dft", "known_error": "These runs use's own PAW data, which differ from the ground state's."}, "notes": ["Spin–orbit coupling is left out, which can move the gradients at and beside Ir. In our tests it moved some heavy elements' by next to nothing, and Bi's in Bi₂Se₃ by over half."], "values": {"sites": {"Ir": {"isomer_shift_mm_per_s": -0.2, "quadrupole_splitting_mm_per_s": 0.89, "Vzz_1e21_V_per_m2": 5.57, "asymmetry": 0.44, "Vzz_axis": "at 25° to its shortest bond (to Zn)"}}}, "structure": {"cell": {"a": 9.66, "b": 2.777, "c": 4.511, "beta": 113.46}, "sites": [["Ir", "4i", 0.135, 0, 0.2948], ["Zn", "4i", 0.3864, 0, 0.2119]], "relaxed_in": "r²SCAN", "starting_structure": "a calculated one from the Open Quantum Materials Database"}, "ground_state": {"method": "r²SCAN", "program": "dft", "energy_above_hull_meV_per_atom": 0, "magnetic_order": "none"}, "notes_on_the_results": {"notes": ["The parameters are for atoms at rest. Velocities are for the γ ray of 73 keV. The splitting has the sign of eQVzz, for the ground level's tabulated quadrupole moment Q of +751 mb (Stone, IAEA, INDC(NDS)-0833, 2021).", "By Löwdin's projections in the DFT code, Ir's d orbitals hold 8.30 electrons, and dxy + dx²−y² − (dxz + dyz)/2 − dz² is −0.45, with z along the axis of Vzz. These counts move charge from anions to cations, so they compare only between sites with like neighbours, and to about 0.03 electron. A positive imbalance makes Vzz more positive, but uneven p orbitals, which aren't counted, often outweigh it.", "The isomer shift is against Ir metal, from the density at the nucleus by a straight line that is fitted to the measured shifts of 7 sites. So few sites make the known error itself unsure, and five of them are complex ions, which we calculated in salts of our own choice."]}, "run_times": {"this_property": ["r²SCAN single point with electric field gradients (4 atoms, 20,328 k-points): 2.7 min on 16 vCPUs (Intel Xeon).", "r²SCAN single point with electric field gradients on a coarser k-mesh as a check (4 atoms, 7,680 k-points): 2.1 min on 4 vCPUs (Intel Xeon).", "r²SCAN single point (4 atoms, 4,096 k-points): 17 s on 16 vCPUs (AMD EPYC).", "Together these used 56 vCPU-minutes."]}}